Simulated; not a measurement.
{"formula": "SrPd4In6", "space_group": "I-42m", "property": "relaxed structure and formation energy", "method": {"name": "r²SCAN", "program": "dft", "known_error": "On alloys and other crystals with few anions or none in our tests, it missed measured formation enthalpies by 0.05 eV per atom and volumes by 1.5% on average. Its competing phases and elements may have used any of our builds. Put on one zero, their energies agreed within 0.13 meV per atom in nine of ten, but about one magnetic run in fifty ended in another state."}, "notes": ["A learned potential took the relaxation's first steps, and DFT finished it. No distortion of lower symmetry was looked for, except any that an order of spins or orbitals brings, so the crystal may be unstable against one.", "The hull is built from a list of measured and predicted phases of these elements, in the same method. Most of those were relaxed by a learned potential and then loosely by DFT, which in a few left the potential's cell as it was.", "In our tests the cohesive energies of 22 transition metals missed by 0.4 eV per atom on average, and a compound carries its elements' errors in proportion.", "The states at the Fermi level are averaged over about 0.1 eV.", "A label such as In1 counts that element's sites, in the structure's order.", "The formation energy is relative to fcc Sr (ferromagnetic in r²SCAN, unlike the real metal; the moments lower that metal by about 8 meV per Sr atom), fcc Pd (ferromagnetic in r²SCAN, unlike the real metal; the moments lower that metal by about 10 meV per Pd atom) and tetragonal In.", "Our list of phases has no other structure of this formula, so none was compared."], "values": {"formation_energy_eV_per_atom": -0.58, "energy_above_hull_meV_per_atom": 33, "cohesive_energy_eV_per_atom": 3.54, "band_gap_eV": 0.0, "states_at_fermi_level_per_eV_per_atom": 0.52, "unenhanced_sommerfeld_coefficient_mJ_per_K2_per_mol_of_atoms": 1.24, "density_g_per_cm3": 8.06, "volume_Å3_per_atom": 22.51, "magnetic_order": "none", "dimensions_of_bonding": 3, "is_polar": false, "nearest_neighbours_Å": {"Pd–In": 2.66, "Sr–Pd": 3.35}, "neighbours": {"Sr": "4 Pd at 3.35 Å and 12 In (4 at 3.45, 4 at 3.52 and 4 at 3.80 Å)", "Pd": "6 In at 2.66 to 2.80 Å, 2 Pd at 2.88 Å and 1 Sr at 3.35 Å", "In1": "4 Pd at 2.72 Å, 4 In at 3.29 Å and 2 Sr at 3.52 Å", "In2": "4 Pd (1 at 2.66, 2 at 2.77 and 1 at 2.80 Å), 3 In (2 at 3.29 and 1 at 3.52 Å) and 2 Sr at 3.45 and 3.80 Å [4 more In at 3.78 Å]"}, "lowest_mixture_of_other_formulas": [{"formula": "Pd2In3", "space_group": "P-3m1", "share_of_atoms": 0.606, "formation_energy_eV_per_atom": -0.556, "structure_is_from": "the Materials Project"}, {"formula": "SrPdIn2", "space_group": "Cmcm", "share_of_atoms": 0.303, "formation_energy_eV_per_atom": -0.697, "structure_is_from": "the Materials Project"}, {"formula": "SrPd3In2", "space_group": "P6mm", "share_of_atoms": 0.091, "formation_energy_eV_per_atom": -0.719, "structure_is_from": "our own calculations"}], "energy_above_that_mixture_meV_per_atom": 33}, "structure": {"cell": {"a": 7.038, "c": 9.997}, "sites": [["Sr", "2a", 0, 0, 0], ["Pd", "8i", 0.1729, 0.1729, 0.4228], ["In", "4c", 0, 0.5, 0], ["In", "8i", 0.177, 0.177, 0.7033]], "relaxed_in": "r²SCAN", "before_relaxation": {"source": "a calculated one from the Alexandria database", "space_group": "I-42m", "cell": {"a": 7.09, "c": 10.123}, "sites": [["Sr", "2a", 0, 0, 0], ["Pd", "8i", 0.1727, 0.1727, 0.4232], ["In", "4c", 0, 0.5, 0], ["In", "8i", 0.1783, 0.1783, 0.7039]]}}, "notes_on_the_results": {"notes": ["The relaxed crystal is itself among the listed phases, one from Alexandria.", "No lower state came from starting with parallel or opposed spins."]}, "run_times": {"relaxation_and_ground_state": ["The learned potential PET-MAD, first guess at the structure, which DFT may not use (11 atoms): 10 s on 4 vCPUs (AMD EPYC).", "r²SCAN single point, 8 runs (11 atoms): from 13 s (128 k-points, light settings) to 28 s (5×5×5 k-mesh, spin-polarised, light settings) on 4 vCPUs (AMD EPYC), summing to 2.9 min.", "r²SCAN single point, 4 runs (spin-polarised, light settings): from 9 s (22 atoms, 64 k-points) to 16 s (11 atoms, 5×5×5 k-mesh) on 16 vCPUs (AMD EPYC), summing to 53 s.", "r²SCAN relaxation (11 atoms, 192 k-points, 5 steps): 10 s on 16 vCPUs (AMD EPYC).", "r²SCAN single point with band energies (11 atoms, 200 k-points, bands at 106 k-points): 17 s on 16 vCPUs (AMD EPYC).", "Together these used 34 vCPU-minutes."]}}